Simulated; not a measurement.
{"formula": "ErReB4", "space_group": "Pbam", "property": "plasma frequency and Fermi velocity", "method": {"name": "r²SCAN", "program": "Our DFT code and BoltzTraP2 26.3.1", "known_error": "In our tests on 28 metals, its plasma frequencies missed the measured ones by 13% in the median and were mostly too high, most of all in the magnets Fe and FeSn, at 1.7 and 2.6 times the measured."}, "notes": ["BoltzTraP2 interpolated the bands from 1001 irreducible k-points. The sums over the Fermi surface are at 300 K, without spin–orbit coupling. The plasma frequency is Drude's, unscreened. All electrons are taken to have one mean free path λ, which isn't calculated. Correlations that make electrons heavier are left out.", "The remaining notes are on the crystal's structure and ground state.", "Er is calculated as trivalent, with its 4f electrons held in the core, so their moment and levels are left out. Its PAW file is pslibrary's, regenerated with an added f projector that was set by agreement with VASP.", "The ground state's values with spin–orbit coupling are our DFT code's without it, plus the changes that VASP finds in r²SCAN, since our DFT code can't add it with our PAW files that hold 4f electrons in the core."], "structure": {"cell": {"a": 5.931, "b": 11.47, "c": 3.59}, "sites": [["Er", "4g", 0.1266, 0.15, 0], ["Re", "4g", 0.1334, 0.4127, 0], ["B", "4h", 0.0224, 0.6926, 0.5], ["B", "4h", 0.1142, 0.5477, 0.5], ["B", "4h", 0.1362, 0.9688, 0.5], ["B", "4h", 0.2117, 0.8151, 0.5]], "relaxed_in": "r²SCAN", "starting_structure": "a calculated one from the Materials Project"}, "values": {"plasma_frequency_eV": 2.56, "rms_fermi_velocity_1e5_m_per_s": 3.19, "resistivity_times_mean_free_path_1e-16_ohm_m2": 26.0, "lowest_plasma_frequency_eV": 1.96, "highest_plasma_frequency_eV": 2.93, "resistivity_times_mean_free_path_along_best_axis_1e-16_ohm_m2": 20.0, "resistivity_times_mean_free_path_along_worst_axis_1e-16_ohm_m2": 42.0}, "ground_state": {"method": "r²SCAN", "program": "our DFT code", "energy_above_hull_meV_per_atom": 0, "magnetic_order_without_4f_moments": "none"}, "notes_on_the_results": {"notes": ["The plasma frequency is 2.93 eV along a, 2.68 along c and 1.96 along b, with a root mean square of 2.56. On their own k-mesh, these sums have 0.25 states per eV and atom at the Fermi level.", "The resistivity times λ is 20.0 × 10⁻¹⁶ Ω m² along a, 24.0 along c and 42.0 along b, with a harmonic mean of 26.0."]}, "run_times": {"this_property": ["Our DFT code, r²SCAN single point with band energies, 7 runs (24 atoms, 210 k-points): from 14 s (bands at 66 k-points) to 45 s (bands at 1,001 k-points) on 16 vCPUs (AMD EPYC), summing to 2.8 min.", "BoltzTraP2, band interpolation and Boltzmann transport, 4 runs (24 atoms, 6 bands): from 3 s (66 irreducible k-points) to 7 s (1,001 irreducible k-points) on 4 vCPUs (AMD EPYC), summing to 16 s.", "Together these used 46 vCPU-minutes."]}}